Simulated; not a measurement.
{"material": "Bi(0001) on ZrN(110) (rock salt structure)", "family": "metal films on conducting carbides and nitrides", "design": {"metal": "Bi(0001)", "substrate": "ZrN(110)"}, "interface": "Bi(0001) on ZrN(110) (rock salt structure)", "metal_structure": "α-arsenic", "model": "A clean film on a clean face, at 0 K. It is strained to a common cell with at least six of its atoms to a layer, and never to a smaller one or a multiple of that, even where the two lattices match, so it usually meets the face at many different sites. The work of adhesion is the work to part them, or twice the metal's surface energy if that is less. The contact angle follows from it by the Young–Dupré equation.", "method": "r²SCAN+rVV10 with PAW at 450 eV, in the DFT code. The learned potential PET-MAD searched for the face's reconstruction and the film's placing, and DFT relaxed the lowest that it found, with the ceramic's lower half held and the film's outer layers rigid. There is no dipole correction. Each material's crystal and surface energy, and an insulator's band edges, were calculated once beforehand, and aren't among this design's timed runs.", "check_against_measurements": {"summary": "The work of adhesion was compared with published wetting, mostly read at second hand (Samsonov 1980, Xiao 1996, Nicholas 1998, Frage 2002, and others). Nearly all is of liquid drops, whose works were divided by 0.78, the median ratio of the liquids' measured tensions to the calculated surface energies. Only six pairs on these crystals were scored, too few for a verdict. Changes between Ag, Cu, Co and Ni on TiN were 0.89 J/m² off, against 1.68 for predicting none. The one change of substrate was 2.7 J/m² off, against a single doubtful angle for Co on ZrN, so the least change is supported only for a change of metal. On TiN and TiC, Ag, Cu, Co and Sn came out 0.5 to 1.2 J/m² too high. Pairs that reacted in the laboratory or were disputed were left out, though some are allowed here, such as Co on TiC. The angle was not scored, and the height is unchecked. Those six are all on the rock salt structure. Two that were found later, Cu on Mo₂C and Ag on Ti₂SnC, were missed by 0.1 and 0.2 J/m². The second was calculated to wet fully, so its value is just twice silver's surface energy. The other structures are unchecked, as are films of Sb, Bi and compounds.", "properties": {"work of adhesion": {"bar": "missed, with an error in a change of 1.30 J/m² where at most 0.45 was allowed, on 4 independent changes where 8 were needed", "least_change_taken_as_resolved": "1.5 J/m²"}}}, "warnings": ["There is no spin–orbit coupling, which weakens the bonds of metallic bismuth, and lowers the conduction edge of a compound of lead or bismuth."], "work_of_adhesion_J_per_m2": 0.62, "work_to_part_J_per_m2": 1.24, "work_to_part_before_sides_relax_J_per_m2": 1.34, "work_to_part_by_PET_MAD_J_per_m2": 0.98, "given_back_as_sides_relax_J_per_m2": {"film": 0.05, "ceramic": 0.05}, "contact_angle_degrees": 0, "metal_surface_energy_J_per_m2": 0.31, "ceramic_surface_energy_mean_of_both_faces_J_per_m2": 3.06, "first_layer_above_highest_ceramic_atom_angstrom": 2.62, "first_layer_to_nearest_ceramic_atom": {"Bi–Zr": {"least_angstrom": 3.03, "mean_angstrom": 3.08, "film_atoms": 6, "film_atoms_near_the_least": 6, "near_means_within_angstrom": 0.35}, "Bi–N": {"least_angstrom": 3.18, "mean_angstrom": 3.23, "film_atoms": 6, "film_atoms_near_the_least": 6, "near_means_within_angstrom": 0.35}}, "in_the_top_angstrom_of_a_cell_of_the_bare_face": "1 N and 1 Zr", "area_angstrom2": 103.7, "film_principal_strains": [0.0125, -0.0355], "angle_as_laid_between_film_shortest_in_plane_bond_and_face_shortest_repeat_degrees": 31.2, "k_mesh": [6, 1, 1], "crystals": ["Bi is indexed in R-3m, with a = 4.521 Å, c = 12.034 Å, as DFT relaxed it. It started from the Crystallography Open Database's entry 9009658, which PET-MAD relaxed first."], "structure_relaxed_by_PET_MAD": {"cell_angstrom": [[0.0, 4.577, 0.0], [-22.656, 0.0, 0.0], [0.0, 0.0, 31.446]], "elements": ["Zr", "Zr", "Zr", "Zr", "Zr", "Zr", "Zr", "N", "N", "N", "N", "N", "N", "N", "Zr", "Zr", "Zr", "Zr", "Zr", "Zr", "Zr", "N", "N", "N", "N", "N", "N", "N", "Zr", "Zr", "Zr", "Zr", "Zr", "Zr", "Zr", "N", "N", "N", "N", "N", "N", "N", "Zr", "Zr", "Zr", "Zr", "Zr", "Zr", "Zr", "N", "N", "N", "N", "N", "N", "N", "Zr", "Zr", "Zr", "Zr", "Zr", "Zr", "Zr", "N", "N", "N", "N", "N", "N", "N", "Zr", "Zr", "Zr", "Zr", "Zr", "Zr", "Zr", "N", "N", "N", "N", "N", "N", "N", "Bi", "Bi", "Bi", "Bi", "Bi", "Bi", "Bi", "Bi", "Bi", "Bi", "Bi", "Bi", "Bi", "Bi", "Bi", "Bi", "Bi", "Bi", "Bi", "Bi", "Bi", "Bi", "Bi", "Bi", "Bi", "Bi", "Bi", "Bi", "Bi", "Bi", "Bi", "Bi", "Bi", "Bi", "Bi", "Bi"], "positions_angstrom": [[-17.8, 2.29, 5.529], [-14.563, 2.29, 5.529], [-11.327, 2.29, 5.529], [-8.09, 2.29, 5.529], [-4.854, 2.29, 5.529], [-1.617, 2.29, 5.529], [-21.036, 2.29, 5.529], [-17.8, 0.0, 5.5], [-14.564, 0.0, 5.5], [-11.327, 0.0, 5.5], [-8.091, 0.0, 5.5], [-4.854, 0.0, 5.5], [-1.617, 0.0, 5.5], [-21.037, 0.0, 5.5], [-19.418, 0.001, 6.931], [-16.182, 0.001, 6.931], [-12.945, 0.001, 6.931], [-9.708, 0.001, 6.931], [-6.472, 0.001, 6.931], [-3.235, 0.001, 6.931], [-22.655, 0.001, 6.931], [-19.418, 2.29, 6.994], [-16.182, 2.29, 6.994], [-12.945, 2.29, 6.994], [-9.709, 2.29, 6.994], [-6.472, 2.29, 6.994], [-3.236, 2.29, 6.994], [-22.655, 2.29, 6.994], [-17.801, 2.289, 8.634], [-14.564, 2.289, 8.634], [-11.328, 2.289, 8.634], [-8.091, 2.289, 8.634], [-4.855, 2.289, 8.634], [-1.618, 2.289, 8.634], [-21.037, 2.289, 8.634], [-17.801, 0.0, 8.634], [-14.564, 0.0, 8.634], [-11.328, 0.0, 8.634], [-8.091, 0.0, 8.634], [-4.855, 0.0, 8.634], [-1.618, 0.0, 8.634], [-21.037, 0.0, 8.634], [-19.425, 0.001, 10.285], [-16.187, 0.001, 10.301], [-12.946, 0.0, 10.302], [-9.708, -0.001, 10.298], [-6.476, 0.002, 10.278], [-3.24, -0.003, 10.262], [-0.004, 0.003, 10.263], [-19.416, 2.287, 10.261], [-16.183, 2.29, 10.271], [-12.947, 2.288, 10.272], [-9.713, 2.286, 10.267], [-6.477, 2.29, 10.254], [-3.239, 2.283, 10.243], [0.002, 2.292, 10.246], [-17.808, 2.291, 11.972], [-14.571, 2.285, 11.983], [-11.334, 2.292, 11.988], [-8.098, 2.284, 11.967], [-4.859, 2.286, 11.943], [-1.623, 2.286, 11.932], [-21.04, 2.29, 11.95], [-17.814, -0.0, 11.985], [-14.571, -0.005, 11.994], [-11.323, 0.0, 11.996], [-8.079, -0.005, 11.978], [-4.851, -0.003, 11.95], [-1.623, -0.004, 11.935], [-21.049, 0.0, 11.954], [-19.423, 0.078, 13.504], [-16.195, -0.084, 13.553], [-12.96, 0.036, 13.544], [-9.713, 0.036, 13.521], [-6.479, -0.068, 13.479], [-3.244, 0.052, 13.428], [-22.656, -0.062, 13.437], [-19.434, 2.203, 13.366], [-16.194, 2.361, 13.381], [-12.951, 2.256, 13.385], [-9.702, 2.232, 13.383], [-6.459, 2.378, 13.362], [-3.231, 2.18, 13.34], [-22.665, 2.39, 13.339], [-22.292, 5.628, 16.209], [-18.488, 3.568, 16.17], [-14.865, 5.668, 16.106], [-11.227, 3.612, 16.098], [-7.469, 5.686, 16.128], [-26.292, 3.598, 16.227], [-23.609, 3.402, 17.819], [-19.735, 5.772, 17.858], [-15.992, 3.507, 17.884], [-12.353, 5.802, 17.821], [-8.66, 3.479, 17.808], [-27.521, 5.844, 17.862], [-24.801, 5.76, 20.322], [-21.025, 3.472, 20.322], [-17.249, 5.76, 20.322], [-13.473, 3.472, 20.322], [-9.697, 5.76, 20.322], [-5.921, 3.472, 20.322], [-22.283, 5.76, 21.935], [-18.507, 3.472, 21.935], [-14.732, 5.76, 21.935], [-10.956, 3.472, 21.935], [-7.18, 5.76, 21.935], [-26.059, 3.472, 21.935], [-23.542, 3.472, 24.333], [-19.766, 5.76, 24.333], [-15.99, 3.472, 24.333], [-12.214, 5.76, 24.333], [-8.438, 3.472, 24.333], [-27.318, 5.76, 24.333], [-24.801, 5.76, 25.946], [-21.025, 3.472, 25.946], [-17.249, 5.76, 25.946], [-13.473, 3.472, 25.946], [-9.697, 5.76, 25.946], [-5.921, 3.472, 25.946]]}, "structure_relaxed_by_DFT": {"cell_angstrom": [[0.0, 4.577, 0.0], [-22.656, 0.0, 0.0], [0.0, 0.0, 31.446]], "elements": ["Zr", "Zr", "Zr", "Zr", "Zr", "Zr", "Zr", "N", "N", "N", "N", "N", "N", "N", "Zr", "Zr", "Zr", "Zr", "Zr", "Zr", "Zr", "N", "N", "N", "N", "N", "N", "N", "Zr", "Zr", "Zr", "Zr", "Zr", "Zr", "Zr", "N", "N", "N", "N", "N", "N", "N", "Zr", "Zr", "Zr", "Zr", "Zr", "Zr", "Zr", "N", "N", "N", "N", "N", "N", "N", "Zr", "Zr", "Zr", "Zr", "Zr", "Zr", "Zr", "N", "N", "N", "N", "N", "N", "N", "Zr", "Zr", "Zr", "Zr", "Zr", "Zr", "Zr", "N", "N", "N", "N", "N", "N", "N", "Bi", "Bi", "Bi", "Bi", "Bi", "Bi", "Bi", "Bi", "Bi", "Bi", "Bi", "Bi", "Bi", "Bi", "Bi", "Bi", "Bi", "Bi", "Bi", "Bi", "Bi", "Bi", "Bi", "Bi", "Bi", "Bi", "Bi", "Bi", "Bi", "Bi", "Bi", "Bi", "Bi", "Bi", "Bi", "Bi"], "positions_angstrom": [[-17.8, 2.29, 5.529], [-14.563, 2.29, 5.529], [-11.327, 2.29, 5.529], [-8.09, 2.29, 5.529], [-4.854, 2.29, 5.529], [-1.617, 2.29, 5.529], [-21.036, 2.29, 5.529], [-17.8, 0.0, 5.5], [-14.564, 0.0, 5.5], [-11.327, 0.0, 5.5], [-8.091, 0.0, 5.5], [-4.854, 0.0, 5.5], [-1.617, 0.0, 5.5], [-21.037, 0.0, 5.5], [-19.418, 0.001, 6.931], [-16.182, 0.001, 6.931], [-12.945, 0.001, 6.931], [-9.708, 0.001, 6.931], [-6.472, 0.001, 6.931], [-3.235, 0.001, 6.931], [-22.655, 0.001, 6.931], [-19.418, 2.29, 6.994], [-16.182, 2.29, 6.994], [-12.945, 2.29, 6.994], [-9.709, 2.29, 6.994], [-6.472, 2.29, 6.994], [-3.236, 2.29, 6.994], [-22.655, 2.29, 6.994], [-17.801, 2.289, 8.634], [-14.564, 2.289, 8.634], [-11.328, 2.289, 8.634], [-8.091, 2.289, 8.634], [-4.855, 2.289, 8.634], [-1.618, 2.289, 8.634], [-21.037, 2.289, 8.634], [-17.801, 0.0, 8.634], [-14.564, 0.0, 8.634], [-11.328, 0.0, 8.634], [-8.091, 0.0, 8.634], [-4.855, 0.0, 8.634], [-1.618, 0.0, 8.634], [-21.037, 0.0, 8.634], [-19.423, -0.002, 10.289], [-16.183, 0.001, 10.304], [-12.944, 0.001, 10.307], [-9.708, 0.0, 10.304], [-6.471, 0.001, 10.291], [-3.234, -0.003, 10.269], [-0.002, 0.002, 10.272], [-19.418, 2.286, 10.249], [-16.183, 2.289, 10.259], [-12.946, 2.289, 10.262], [-9.71, 2.289, 10.258], [-6.474, 2.291, 10.248], [-3.237, 2.284, 10.238], [0.001, 2.291, 10.239], [-17.803, 2.288, 11.965], [-14.568, 2.288, 11.976], [-11.327, 2.291, 11.975], [-8.09, 2.29, 11.96], [-4.856, 2.288, 11.945], [-1.618, 2.287, 11.937], [-21.036, 2.287, 11.946], [-17.815, -0.002, 11.931], [-14.576, 0.0, 11.948], [-11.32, 0.001, 11.95], [-8.072, 0.005, 11.929], [-4.844, -0.004, 11.898], [-1.616, -0.002, 11.889], [-21.047, 0.001, 11.903], [-19.431, 0.041, 13.456], [-16.207, -0.032, 13.492], [-12.956, 0.003, 13.477], [-9.697, 0.029, 13.47], [-6.462, -0.038, 13.439], [-3.234, 0.04, 13.394], [-22.651, -0.046, 13.41], [-19.433, 2.248, 13.342], [-16.194, 2.31, 13.364], [-12.948, 2.292, 13.368], [-9.699, 2.266, 13.367], [-6.458, 2.335, 13.351], [-3.23, 2.222, 13.321], [-22.663, 2.348, 13.32], [-22.25, 5.606, 16.209], [-18.443, 3.564, 16.127], [-14.795, 5.695, 16.043], [-11.259, 3.489, 16.03], [-7.583, 5.691, 16.061], [-26.229, 3.592, 16.221], [-23.582, 3.378, 17.777], [-19.69, 5.757, 17.789], [-15.947, 3.531, 17.784], [-12.332, 5.65, 17.789], [-8.724, 3.497, 17.731], [-27.605, 5.844, 17.685], [-24.806, 5.751, 20.183], [-21.03, 3.462, 20.183], [-17.254, 5.751, 20.183], [-13.478, 3.462, 20.183], [-9.703, 5.751, 20.183], [-5.927, 3.462, 20.183], [-22.289, 5.751, 21.796], [-18.513, 3.462, 21.796], [-14.737, 5.751, 21.796], [-10.961, 3.462, 21.796], [-7.185, 5.751, 21.796], [-26.065, 3.462, 21.796], [-23.548, 3.462, 24.194], [-19.772, 5.751, 24.194], [-15.996, 3.462, 24.194], [-12.22, 5.751, 24.194], [-8.444, 3.462, 24.194], [-27.324, 5.751, 24.194], [-24.806, 5.751, 25.807], [-21.03, 3.462, 25.807], [-17.254, 5.751, 25.807], [-13.478, 3.462, 25.807], [-9.703, 5.751, 25.807], [-5.927, 3.462, 25.807]]}, "work_of_adhesion_is_capped": "The calculated work to part is larger than the metal's own work of cohesion, so the work of adhesion is the latter. The work to part is the interface's, and a margin of under about 0.1 J/m² doesn't settle which would break first.", "run_times": ["search of a film's placings with PET-MAD (120 atoms): 56 s on 16 vCPUs (Intel Xeon).", "r²SCAN+rVV10 relaxation of a slab, 5 runs (36 to 120 atoms): 30 to 400 s each on 16 vCPUs (AMD EPYC)."]}